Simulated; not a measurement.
{"formula": "CaGeSi", "space_group": "P2/m", "property": "plasma frequency and Fermi velocity", "method": {"name": "r²SCAN", "program": "The DFT code and BoltzTraP2 26.3.1", "known_error": "In our tests on 28 metals, its plasma frequencies missed the measured ones by 13% in the median and were mostly too high, most of all in the magnets Fe and FeSn, at 1.7 and 2.6 times the measured."}, "notes": ["BoltzTraP2 interpolated the bands from 8275 irreducible k-points. The sums over the Fermi surface are at 300 K, without spin–orbit coupling. The plasma frequency is Drude's, unscreened. All electrons are taken to have one mean free path λ, which isn't calculated. Correlations that make electrons heavier are left out."], "caution": "The crystal's structure or ground state is in some doubt; see the notes after the results.", "values": {"plasma_frequency_eV": 1.85, "rms_fermi_velocity_1e5_m_per_s": 4.23, "resistivity_times_mean_free_path_1e-16_ohm_m2": 69.6, "lowest_plasma_frequency_eV": 1.59, "highest_plasma_frequency_eV": 2.24, "resistivity_times_mean_free_path_along_best_axis_1e-16_ohm_m2": 56.4, "resistivity_times_mean_free_path_along_worst_axis_1e-16_ohm_m2": 85.1}, "structure": {"cell": {"a": 5.721, "b": 3.903, "c": 6.756, "beta": 113.14}, "sites": [["Ca", "1a", 0, 0, 0], ["Ca", "1f", 0, 0.5, 0.5], ["Ge", "2m", 0.3999, 0, 0.7954], ["Si", "2n", 0.4048, 0.5, 0.306]], "relaxed_in": "r²SCAN", "starting_structure": "a calculated one from the Alexandria database"}, "ground_state": {"method": "r²SCAN", "program": "dft", "energy_above_hull_meV_per_atom": 16, "magnetic_order": "none"}, "notes_on_the_results": {"notes": ["The plasma frequency is 2.24 eV at 4° from the normal to the bc plane, 1.67 at 4° from c and 1.59 along b, with a root mean square of 1.85. On their own k-mesh, these sums have 0.17 states per eV and atom at the Fermi level.", "The resistivity times λ is 56.4 × 10⁻¹⁶ Ω m² at 5° from the normal to the bc plane, 73.5 at 5° from c and 85.1 along b, with a harmonic mean of 69.6.", "The remaining notes are on the crystal's structure and ground state.", "Another structure of this formula, one from OQMD in space group R-3m, lies 7 meV per atom below the crystal."]}, "run_times": {"this_property": ["r²SCAN single point with band energies (6 atoms, 336 k-points, bands at 154 k-points): 23 s on 4 vCPUs (Intel Xeon).", "r²SCAN single point with band energies, 10 runs (6 atoms, 336 k-points): from 8 s (bands at 320 k-points) to 27 s (bands at 2,758 k-points) on 16 vCPUs, summing to 2.2 min.", "BoltzTraP2, band interpolation and Boltzmann transport, 4 runs (6 atoms, 4 bands): from 3 s (154 irreducible k-points) to 48 s (3,071 irreducible k-points) on 4 vCPUs (AMD EPYC), summing to 61 s.", "BoltzTraP2, band interpolation and Boltzmann transport (6 atoms, 4 bands, 8,275 irreducible k-points): 2.7 min on 32 vCPUs (AMD EPYC).", "Together these used 2.1 vCPU-hours."]}}